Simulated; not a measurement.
{"formula": "CaCoO3", "space_group": "Pnma", "property": "orbital make-up of the electronic states", "method": {"name": "r²SCAN+U (U = 2.3 eV on Co), with Löwdin's projections of the states", "program": "our DFT code", "known_error": "In our tests on eleven compounds of Cr to Ni, VASP's U, which acts on other orbitals than our DFT code's, gave the d states 1 to 9 points more of the valence edge, in one made the lowest empty state another band's, and moved the d states' centre up by up to 0.4 eV and the anion's p down by up to 0.6 in the five where those were compared, while another choice of orbitals often changes a share by 10 to 60% of itself."}, "notes": ["Our DFT code projects the states on free atoms' orbitals, made orthogonal by Löwdin's method, and our own script averages over energy, so counts and shares are approximate.", "A shell's centre is the mean energy of the middle 80% of its filled states, over all its element's atoms, and its marks are the means around their 10% and 90% points. Its count includes its share of the bonds, so a formally empty shell has one too.", "What a shell has below the lowest energy that is counted, as in the 2s bands of N, O and F, is left out, so its count can be short.", "Energies are from the Fermi level, and states are counted down to −12 eV. A shell may have gaps between its marks, so its centre is a mean and needn't be a level. Weight in a distant band can pull a mark far out, and the centre too.", "The U lowers the filled states of the shell that it acts on and raises the empty ones, so these figures depend on its size.", "Densities of states are of both spins, and are converged to about 5%, except beside narrow peaks and in dips. Those at the Fermi level are averaged over about 0.1 eV, so beside a steep edge they take in its tail.", "The rest of the states lies in shells that aren't named, such as most elements' outer s, or in no orbital, as between the atoms. Most metals' empty p shells aren't projected on, so their neighbours' counts and shares take in part of that weight.", "The empty d shell of Ca is projected on for the shares, and not for the counts.", "The d shell of Ca is wide enough to take in part of the neighbours' states, so its weight at the Fermi level can be too high.", "The remaining notes are on the crystal's structure and ground state.", "r²SCAN+U can choose the wrong magnetic order, or give one to a crystal that really has none."], "caution": "The crystal's structure or ground state is in some doubt; see the notes after the results.", "structure": {"cell": {"a": 5.526, "b": 7.441, "c": 5.243}, "sites": [["Ca", "4c", 0.0604, 0.25, 0.4905], ["Co", "4a", 0, 0, 0], ["O", "4c", 0.4767, 0.25, 0.5841], ["O", "8d", 0.1851, 0.5383, 0.727]], "relaxed_in": "r²SCAN+U (U = 2.3 eV on Co)", "starting_structure": "a calculated one from the Open Quantum Materials Database"}, "values": {"filled_shells": {"Co 3d": {"electrons_per_atom": 6.8, "centre_eV": -4.56, "lower_mark_eV": -6.6, "upper_mark_eV": -1.3}, "O 2p": {"electrons_per_atom": 5.1, "centre_eV": -2.35, "lower_mark_eV": -5.3, "upper_mark_eV": -0.5}}, "states_at_the_fermi_level_per_eV_per_atom": 0.036, "mean_states_per_eV_per_atom_in_ranges_from_the_fermi_level": {"−1.5 to 0 eV": 0.94, "−0.3 to 0 eV": 0.44, "0 to 0.3 eV": 0.037, "0 to 1.5 eV": 0.2}, "shares_at_the_fermi_level_percent": {"O 2p": 72, "Co 3d": 23, "Ca 3d": 2, "the rest": 3}, "states_at_the_fermi_level_per_eV_per_atom_of_its_element": {"Ca 3d": 0.003, "Co 3d": 0.04, "O 2p": 0.043}}, "ground_state": {"method": "r²SCAN+U", "program": "our DFT code", "energy_above_hull_meV_per_atom": 102, "magnetic_order": "antiferromagnetic"}, "notes_on_the_results": {"notes": ["Within 1.5 eV of the Fermi level the density of states, per eV and atom and averaged over about 0.1 eV, is highest (1.21) at −0.65 eV. It stays above half of that from −2.73 to −0.18 eV, which reaches beyond those 1.5 eV. Within 1.5 eV of the Fermi level it is lowest (0.028) at +0.05 eV.", "The remaining notes are on the crystal's structure and ground state.", "In its magnetic order, a distortion shifts atoms by up to 0.04 Å, which is averaged out in the structure that is given.", "The electrons with a U may settle in several states, and this is the lowest that a search found in this cell.", "The crystal comes out as a metal with its U, which suits insulators: a U favours moments, and an order of charges or orbitals that would open a gap can be missed."]}, "run_times": {"this_property": ["Our DFT code, r²SCAN+U single point with density of states, 2 runs (40 atoms, 140 k-points, 702-point k-mesh for the density of states, spin-polarised): 8.8 to 9.2 min each on 16 vCPUs (AMD EPYC).", "Of these, the runs added for the analysis of the shells (methods run: r²SCAN+U) used 2.5 vCPU-hours.", "Of these, the runs added for the analysis of the Fermi level (methods run: r²SCAN+U) used 2.3 vCPU-hours.", "A calculation may also rest on runs that weren't added for it."]}}